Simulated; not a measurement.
{"formula": "PdTeBr2", "space_group": "P-1", "property": "band gap", "method": {"name": "HSE06, without phonons or spin–orbit coupling, but for the values that name the coupling", "program": "dft", "known_error": "In our tests on nine compounds of Pd, Pt or Ir without moments, none an oxide, fluoride or chloride, HSE06 missed the measured gap by 0.3 eV on average, either way."}, "notes": ["HSE06's band edges were sought on its k-mesh, at points where the ground state's bands lie at or near their edges, and where its own levels pointed to a narrower gap. So a place that symmetry doesn't fix is usually taken from those bands, and is only rough.", "The change that spin–orbit coupling makes to the gap is from HSE06 made self-consistent with it.", "Coordinates of k are in the reciprocal axes of the conventional cell."], "caution": "The crystal's structure or ground state is in some doubt; see the notes after the results.", "values": {"band_gap_eV": 1.25, "gap_type": "indirect", "valence_top_at": "Γ", "conduction_bottom_at": "zone-boundary point k = (0.5, 0, 0)", "least_direct_gap_eV": 1.57, "least_direct_gap_at": "near k = (0.16, −0.27, 0.18)", "band_gap_with_spin_orbit_eV": 1.22, "least_direct_gap_with_spin_orbit_eV": 1.54}, "structure": {"cell": {"a": 4.04, "b": 6.824, "c": 8.331, "alpha": 70.05, "beta": 84.22, "gamma": 85.53}, "sites": [["Pd", "2i", 0.2347, 0.2565, 0.4897], ["Te", "2i", 0.3161, 0.991, 0.3297], ["Br", "2i", 0.1841, 0.4739, 0.6916], ["Br", "2i", 0.2949, 0.7908, 0.9338]], "relaxed_in": "r²SCAN+rVV10", "starting_structure": "a calculated one, made by putting other elements into a structure from the Materials Project or the Crystallography Open Database and relaxing it with the learned potential PET-OMat"}, "ground_state": {"method": "r²SCAN+rVV10", "program": "dft", "energy_above_hull_meV_per_atom": 0, "band_gap_eV": 0.82, "band_gap_with_spin_orbit_eV": 0.8, "magnetic_order": "none"}, "notes_on_the_results": {"notes": ["The remaining notes are on the crystal's structure and ground state.", "Learned potentials relaxed some other structures of this formula and put them higher, and DFT didn't calculate them, so one may still be lower."]}, "run_times": {"this_property": ["HSE06 single point with band energies, 2 runs (8 atoms): 7 s (24 k-points, bands at 2 k-points) and 53 s (72 k-points, bands at 7 k-points) on 16 vCPUs (AMD EPYC).", "HSE06 single point (8 atoms, 72 k-points): 12 s on 16 vCPUs (AMD EPYC).", "HSE06+SOC single point with band energies (8 atoms, 24 k-points, bands at 2 k-points): 47 s on 16 vCPUs (AMD EPYC).", "Together these used 32 vCPU-minutes."]}}